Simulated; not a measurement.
{"formula": "Ce3S4", "space_group": "I-43d", "property": "magnetic moments under pressure", "method": {"name": "r²SCAN, from cells of slightly less and more volume with the shape and atoms relaxed, at 0 K", "program": "dft", "known_error": "In our tests of r²SCAN on three strongly magnetic metals, the net moment's fall with pressure was within 12% of the measured one in two of them, but three times too small in YFe₂, and in 29 crystals whose d ln m/d ln V was 1 or more, another meta-GGA found no magnetic order in half, and typically differed by a factor of two in the rest."}, "notes": ["The remaining notes are on the crystal's structure and ground state.", "r²SCAN leaves the 4f electron of trivalent Ce at the Fermi level, which can make an insulator a metal. A partly filled 4f shell has several states in r²SCAN, and a calculation can end in one that is up to 0.1 eV per atom above the lowest.", "r²SCAN can give a metal moments that are too large, or that the real one lacks, and can choose the wrong order."], "caution": "Some of these results are doubtful; see the notes after them.", "values": {"log_moment_slope_with_log_volume": null, "hydrostatic_bulk_modulus_GPa": null}, "structure": {"cell": {"a": 8.681}, "sites": [["Ce", "12a", 0.375, 0, 0.25], ["S", "16c", 0.074, 0.074, 0.074]], "relaxed_in": "r²SCAN", "starting_structure": "a calculated one from the Materials Project"}, "ground_state": {"method": "r²SCAN", "program": "dft", "energy_above_hull_meV_per_atom": 1, "magnetic_order": "ferromagnetic", "kind_of_order_is_decided_in_this_method": false}, "notes_on_the_results": {"notes": ["Under pressure the energy jumps in a strained cell, as it does where the electrons end in another state, so no slope is given.", "Its elastic constants didn't settle whether the structure is mechanically stable, and these results are for it with its symmetry kept.", "The remaining notes are on the crystal's structure and ground state.", "The magnetic order is undecided, since an order that lay near or below parallel spins in rougher runs has no final run on this structure.", "A distortion to a lower symmetry shifts atoms by up to 0.02 Å, which is averaged out in the structure that is given."]}, "run_times": {"this_property": ["r²SCAN relaxation in a fixed cell, with its SCF unconverged (28 atoms, 144 k-points, spin-polarised): 18 min on 16 vCPUs (AMD EPYC).", "r²SCAN relaxation in a fixed cell (28 atoms, 144 k-points, spin-polarised, 6 steps): 72 min on 32 vCPUs (AMD EPYC).", "Together these used 43 vCPU-hours."]}}